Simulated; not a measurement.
{"formula": "BaCa2Pt", "space_group": "Cmcm", "property": "Bader charges", "method": {"name": "r²SCAN, with Bader's analysis of the density", "program": "our DFT code", "known_error": "In our tests on over 100 crystals, our DFT code's and VASP's mean charges of an element differed by 0.01 e in the median, and by about 0.3 e at most, in perchlorates, where our DFT code's match a calculation with all the electrons."}, "notes": ["A Bader charge is not an oxidation state: in a salt it's usually smaller, and in an alloy it also counts how the atoms share the space.", "Our own script averages the atoms' charges, and gives any maximum of the density on a bond between two like atoms of a non-metal or metalloid to those atoms.", "Electrons between the atoms, as in an electride, count as an atom's unless the density has a maximum there.", "The values leave out spin–orbit coupling."], "values": {"mean_charges_e": {"Ba": 0.86, "Ca": 0.89, "Pt": -2.63}, "mean_basin_volumes_Å3": {"Ba": 37.6, "Ca": 26.5, "Pt": 50.7}}, "structure": {"cell": {"a": 4.235, "b": 13.985, "c": 9.551}, "sites": [["Ba", "4c", 0, 0.0744, 0.25], ["Ca", "8f", 0, 0.3379, 0.0712], ["Pt", "4c", 0, 0.7453, 0.25]], "relaxed_in": "r²SCAN", "starting_structure": "a calculated one from the Alexandria database"}, "ground_state": {"method": "r²SCAN", "program": "our DFT code", "energy_above_hull_meV_per_atom": 50, "magnetic_order": "none"}, "run_times": {"this_property": ["Our DFT code, r²SCAN single point with Bader charges (8 atoms, 400 k-points): 27 s on 4 vCPUs (AMD EPYC)."]}}